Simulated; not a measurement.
{"formula": "Pd4Cu2Au3", "space_group": "C2/m", "property": "Bader charges", "method": {"name": "r²SCAN, with Bader's analysis of the density", "program": "our DFT code", "known_error": "In our tests on over 100 crystals, our DFT code's and VASP's mean charges of an element differed by 0.01 e in the median, and by about 0.3 e at most, in perchlorates, where our DFT code's match a calculation with all the electrons."}, "notes": ["Sites are numbered by element in the order of the structure's list, and are given only where an element's atoms differ by 0.05 e or more.", "A Bader charge is not an oxidation state: in a salt it's usually smaller, and in an alloy it also counts how the atoms share the space.", "Our own script averages the atoms' charges, and gives any maximum of the density on a bond between two like atoms of a non-metal or metalloid to those atoms.", "Electrons between the atoms, as in an electride, count as an atom's unless the density has a maximum there.", "The values leave out spin–orbit coupling."], "values": {"mean_charges_e": {"Pd": -0.05, "Cu": 0.35, "Au": -0.17}, "charges_of_unlike_sites_e": {"Au1": -0.21, "Au2": -0.15}, "mean_basin_volumes_Å3": {"Pd": 15.3, "Cu": 11.3, "Au": 17.3}}, "structure": {"cell": {"a": 11.609, "b": 2.834, "c": 8.501, "beta": 104.05}, "sites": [["Pd", "4i", 0.0088, 0, 0.329], ["Pd", "4i", 0.3298, 0, 0.1109], ["Cu", "4i", 0.3334, 0, 0.7851], ["Au", "2a", 0, 0, 0], ["Au", "4i", 0.3307, 0, 0.433]], "relaxed_in": "r²SCAN", "starting_structure": "a calculated one from the Alexandria database"}, "ground_state": {"method": "r²SCAN", "program": "our DFT code", "energy_above_hull_meV_per_atom": 35, "magnetic_order": "none"}, "run_times": {"this_property": ["Our DFT code, r²SCAN single point with Bader charges (9 atoms, 750 k-points): 19 s on 16 vCPUs (AMD EPYC)."]}}